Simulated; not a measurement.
{"formula": "Cs2Mn(SO4)2·6H2O", "space_group": "P2_1/c", "property": "magnetic ground state among collinear orders", "method": {"name": "r²SCAN+U (U = 1.7 eV on Mn)", "program": "dft", "known_error": "On oxides and halides with a U in our tests, it told rightly whether a magnet has a net moment or is an antiferromagnet in 158 of 184, missed measured ordered moments by 0.3 μB on average, and gave an order to 10 of 11 that really have none. Its competing phases and elements may have used one too. Put on one zero, their energies agreed within 0.13 meV per atom in nine of ten, but about one magnetic run in fifty ended in another state."}, "notes": ["The moments are spins alone, and a site's is that within a sphere whose radius is about 0.4 of its atom's shortest bond.", "In our tests on oxides of divalent Mn or Ni, the gap in r²SCAN with a U was mostly too narrow, by up to 1.8 eV."], "caution": "Some of these results are doubtful; see the notes after them.", "structure": {"cell": {"a": 6.389, "b": 12.954, "c": 9.385, "beta": 107.09}, "sites": [["Cs", "4e", 0.3546, 0.1439, 0.6327], ["Mn", "2a", 0, 0, 0], ["H", "4e", 0.025, 0.6869, 0.6576], ["H", "4e", 0.0796, 0.6012, 0.7814], ["H", "4e", 0.0897, 0.1314, 0.2425], ["H", "4e", 0.3209, 0.1026, 0.2188], ["H", "4e", 0.3182, 0.6439, 0.5206], ["H", "4e", 0.3444, 0.5659, 0.4015], ["S", "4e", 0.2615, 0.6442, 0.1023], ["O", "4e", 0.0008, 0.1139, 0.8237], ["O", "4e", 0.0614, 0.681, 0.1374], ["O", "4e", 0.1647, 0.1148, 0.1682], ["O", "4e", 0.2012, 0.5783, 0.968], ["O", "4e", 0.3041, 0.5702, 0.4944], ["O", "4e", 0.3983, 0.5825, 0.2299], ["O", "4e", 0.3917, 0.7339, 0.0797]], "relaxed_in": "r²SCAN+U (U = 1.7 eV on Mn)", "starting_structure": "a measured one from the Crystallography Open Database"}, "values": {"magnetic_order": "ferromagnetic", "kind_of_order_is_decided_in_this_method": false, "net_moment_μB_per_formula_unit": 5.0, "magnetisation_T": 0.16, "site_moments_μB": {"Mn": 4.29}}, "ground_state": {"method": "r²SCAN+U", "program": "dft", "energy_above_hull_meV_per_atom": 0}, "notes_on_the_results": {"notes": ["The lowest orders that were compared lie within 1 meV per magnetic atom of each other, so in this method the crystal would order only below about 10 K, if at all, unless other pairs of spins couple more strongly.", "The magnetic order is undecided, since the lowest states are too close to rank with confidence. One of them has opposed spins and no net moment, and the values are for another.", "This is the lowest state found from six collinear starts. With the full k-points, and relaxed only where that promised a gain, the best other state, in which the share of Mn–Mn pairs that are opposed is none at 6.39 Å and all at 8.00 Å, lies within 0.1 meV per Mn of it. The gap depends on the order: in r²SCAN+U and on the same k-points, another state, with opposed spins and no net moment, has a gap that is 0.07 eV wider."]}}